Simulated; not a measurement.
{"formula": "Zn2SnGeAs4", "space_group": "I-4", "property": "surface energy and band edges", "of": {"face": "(0 0 1)", "terminations": ["half a plane of As, with ZnGe at 1.38 Å beneath it as cut", "half a plane of As, with ZnSn at 1.50 Å beneath it as cut"]}, "method": {"name": "r²SCAN on a slab, with HSE06 for the band edges that are marked so", "program": "dft", "known_error": "In our tests on ten faces, ionisation energies were on average 0.4 eV off in HSE06 and 0.8 in r²SCAN, and up to 1.1 and 1.7 too low (MgO), and seven faces' affinities 0.3 and 0.4 eV off on average, and up to 0.9 and 1.2; the surface energy is untested."}, "notes": ["The cut leaves half of one plane on each side, and a face that ends in a whole plane can have very different values.", "The cut breaks 6.0 Zn–As (2.45 to 2.47 Å), 3.0 Ge–As (2.45 Å) and 3.0 Sn–As (2.61 Å) bonds per nm², for the two new faces together.", "The slab's two sides differ, so its energy and stress are their means, and any pair of numbers is in the order of the terminations.", "The slab is bare and stoichiometric. A learned potential (PET-OMat) chose its cut and starting positions, from which r²SCAN relaxed it, with its middle held. A reconstruction may have been missed.", "The values leave out spin–orbit coupling."], "caution": "Some of these results are doubtful; see the notes after them.", "structure": {"cell": {"a": 5.768, "c": 11.494}, "sites": [["Zn", "2a", 0, 0, 0], ["Zn", "2c", 0, 0.5, 0.25], ["Sn", "2b", 0, 0, 0.5], ["Ge", "2d", 0, 0.5, 0.75], ["As", "8g", 0.236, 0.2392, 0.8698]], "relaxed_in": "r²SCAN", "starting_structure": "a calculated one from the Open Quantum Materials Database", "slab": {"atoms": 64, "thickness_A": 23.0, "surface_cell": {"a": 5.77, "b": 11.54, "gamma": 90.0}}}, "values": {"mean_surface_energy_J_per_m2": 0.78, "ionisation_energy_eV": [5.17, 5.03], "electron_affinity_eV": [4.7, 4.56], "ionisation_energy_hse06_eV": [5.36, 5.22], "electron_affinity_hse06_eV": [4.48, 4.35], "mean_tensile_surface_stress_averaged_over_directions_N_per_m": 0.9, "outer_atoms_move_out_from_slab_middle_A": [{"As": 0.1}, {"As": 0.05}]}, "ground_state": {"method": "r²SCAN", "program": "dft", "energy_above_hull_meV_per_atom": 6, "magnetic_order": "none"}, "notes_on_the_results": {"notes": ["Relaxing forms new As–As bonds of 2.50 Å.", "It moves Sn atoms by up to 1.1 Å, so the values are of a face that has rearranged, and may no longer end as it was cut.", "The remaining notes are on the crystal's structure and ground state.", "In r²SCAN, a gap as narrow as this crystal's is often half the real one, or less."]}, "run_times": {"this_property": ["The learned potential PET-OMat, first guess at the structure, which DFT may not use (8 atoms): 10 s on 4 vCPUs (AMD EPYC).", "The learned potential PET-OMat, screening and relaxations of candidate slabs, 3 runs (at most 128 atoms): from 65 s (1 face) to 4.3 min (14 faces) on 16 vCPUs (AMD EPYC), summing to 6.8 min.", "r²SCAN single point, 29 runs: from 12 s (16 atoms, 96 k-points) to 5.5 min (64 atoms, 48 k-points, cell with vacuum) on 16 vCPUs (AMD EPYC), summing to 46 min.", "r²SCAN single point, 3 runs: from 18 s (8 atoms, 144 k-points) to 46 s (24 atoms, 9 k-points, cell with vacuum) on 4 vCPUs (AMD EPYC), summing to 83 s.", "r²SCAN relaxation in a fixed cell, 10 runs (cell with vacuum): from 44 s (24 atoms, 16 k-points, 7 steps) to 6.2 min (64 atoms, 24 k-points, 7 steps) on 16 vCPUs (AMD EPYC), summing to 24 min.", "r²SCAN single point with band energies, 2 runs (cell with vacuum): 80 s (40 atoms, 16 k-points, bands at 20 k-points) and 4.0 min (64 atoms, 15 k-points, bands at 22 k-points) on 16 vCPUs (AMD EPYC).", "r²SCAN single point with band energies, 2 runs (8 atoms, bands at 1 k-point): 8 s (5×5×5 k-mesh) and 9 s (75 k-points) on 4 vCPUs (AMD EPYC).", "HSE06 single point with band energies (8 atoms, 75 k-points, bands at 3 k-points): 36 s on 16 vCPUs (AMD EPYC).", "HSE06 single point, 4 runs (cell with vacuum): from 11 min (24 atoms, 9 k-points) to 79 min (48 atoms, 6 k-points) on 16 vCPUs (AMD EPYC), summing to 3.0 h.", "Together these used 70 vCPU-hours.", "These runs were for 5 cuts of its faces together."]}}